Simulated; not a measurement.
{"formula": "InSbTe2", "space_group": "R3m", "property": "Seebeck coefficient against doping and temperature", "of": {"carriers": "electrons"}, "method": {"name": "Boltzmann equation at a constant relaxation time, on r²SCAN's bands with spin–orbit coupling and without rVV10", "program": "The DFT code and BoltzTraP2 26.3.1", "known_error": "In our tests on six undoped semimetals at 300 K, it had the wrong sign in four, and missed the measured coefficients by 9 to 177 μV/K. In later tests with the DFT code on ScAs and WSi₂, whose bands overlap by over 1 eV, it had the right signs, and missed their small coefficients by up to 7 μV/K. Our only test on a doped crystal whose bands overlap by over 0.1 eV in r²SCAN was Cu₃SbSe₄, which is really a semiconductor, and there it missed measured coefficients by up to 340 μV/K. Our checks add no k-points between the lines that a note describes, so a value can occasionally be off by several times what they show, above all where many bands cross near an edge, as in a supercell."}, "notes": ["Each mass is that of one parabolic band with as many electrons and the same conductivity or Seebeck coefficient. Those are of the electrons alone, and count the undoped crystal's own among them.", "The values without an axis are for grains of all orientations side by side.", "While one sign of carrier conducts, the coefficient depends on how the relaxation time changes with energy, and not on its length. The second set of values has scattering in proportion to the density of states, which in doped crystals missed measurements by more, nearly always falling short, and sometimes had the wrong sign. Among undoped semimetals it had the measured sign in CoSi, NbP, NbAs, TaAs and ScAs, but on r²SCAN's bands not in Fe₂VAl.", "Doping only moves the Fermi level in the static crystal's bands, which is crude at 10²¹ per cm³. Phonon drag and polarons are left out, and whether the crystal can be so doped or so heated isn't calculated."], "caution": "Some of these results are doubtful; see the notes after them.", "values": {"net_doping_per_cm3": [1e+18, 1e+19, 1e+20, 1e+21], "seebeck_coefficient_microvolt_per_K": {"300 K": [13, 7, -45, -41], "600 K": [13, 6, -56, -79], "900 K": [0, -5, -54, -108]}, "seebeck_coefficient_with_scattering_by_density_of_states_microvolt_per_K": {"300 K": [-7, -11, -17, -4], "600 K": [-2, -4, -20, -11], "900 K": [-2, -3, -14, -18]}, "seebeck_coefficient_by_axis_microvolt_per_K": {"a": {"300 K": [30, 23, -34, -43], "600 K": [38, 32, -35, -82], "900 K": [27, 22, -29, -112]}, "c": {"300 K": [-12, -18, -56, -39], "600 K": [-27, -34, -83, -74], "900 K": [-40, -45, -88, -103]}}, "conductivity_over_relaxation_time_1e18_per_ohm_m_s": {"300 K": [14, 14, 18, 120], "600 K": [21, 20, 23, 120], "900 K": [30, 30, 31, 110]}, "conductivity_over_relaxation_time_by_axis_1e18_per_ohm_m_s": {"a": {"300 K": [13, 13, 14, 92], "600 K": [19, 19, 19, 90], "900 K": [27, 27, 27, 87]}, "c": {"300 K": [17, 17, 24, 170], "600 K": [24, 24, 30, 170], "900 K": [36, 36, 41, 160]}}, "undoped_seebeck_coefficient_microvolt_per_K": {"300 K": 14, "600 K": 13, "900 K": 1}, "undoped_seebeck_coefficient_with_scattering_by_density_of_states_microvolt_per_K": {"300 K": -7, "600 K": -2, "900 K": -1}, "undoped_seebeck_coefficient_by_axis_microvolt_per_K": {"a": {"300 K": 30, "600 K": 39, "900 K": 27}, "c": {"300 K": -12, "600 K": -26, "900 K": -40}}, "undoped_conductivity_over_relaxation_time_1e18_per_ohm_m_s": {"300 K": 14, "600 K": 21, "900 K": 30}, "undoped_conductivity_over_relaxation_time_by_axis_1e18_per_ohm_m_s": {"a": {"300 K": 13, "600 K": 19, "900 K": 27}, "c": {"300 K": 17, "600 K": 24, "900 K": 36}}, "undoped_carriers_of_each_sign_per_cm3": {"300 K": 4.8e+19, "600 K": 7.3e+19, "900 K": 1.2e+20}, "fermi_level_above_the_conduction_band_bottom_eV": {"300 K": [0.09, 0.1, 0.16, 0.45], "600 K": [0.1, 0.1, 0.16, 0.43], "900 K": [0.1, 0.1, 0.15, 0.4]}, "conductivity_mass_in_electron_masses": {"300 K": [0.21, 0.21, 0.21, 0.24], "600 K": [0.21, 0.22, 0.22, 0.25], "900 K": [0.23, 0.23, 0.23, 0.26]}, "seebeck_mass_in_electron_masses": {"300 K": [0.5, 0.51, 0.6, 1.4], "600 K": [0.65, 0.65, 0.73, 1.4], "900 K": [0.84, 0.85, 0.9, 1.4]}, "highest_power_factor_over_relaxation_time_1e10_W_per_m_K2_s": {"300 K": 20, "600 K": 71, "900 K": 130}, "doping_at_that_power_factor_per_cm3": {"300 K": 1e+21, "600 K": 1e+21, "900 K": 1e+21}, "seebeck_coefficient_at_that_power_factor_microvolt_per_K": {"300 K": -41, "600 K": -79, "900 K": -108}, "overlap_of_these_bands_eV": 0.24}, "structure": {"cell": {"a": 4.329, "c": 24.197}, "sites": [["In", "3a", 0, 0, 0], ["Sb", "3a", 0, 0, 0.1735], ["Te", "3a", 0, 0, 0.5848], ["Te", "3a", 0, 0, 0.7681]], "relaxed_in": "r²SCAN+rVV10", "starting_structure": "a calculated one from the Alexandria database"}, "ground_state": {"method": "r²SCAN+rVV10", "program": "dft", "energy_above_hull_meV_per_atom": 135, "magnetic_order": "none"}, "notes_on_the_results": {"notes": ["The undoped crystal's own electrons and holes change the coefficient by 10 μV/K or more up to 10²⁰ per cm³ at 300 K, up to 10²⁰ at 600 K and up to 10²⁰ at 900 K, and the second set's often at heavier doping and lower temperature too. Those values, of which some even have their sign reversed, hang on the overlap, and on giving electrons and holes the same relaxation time. r²SCAN can close a real gap. HSE06 gives these bands no gap.", "The bands have an overlap of 0.24 eV, against an overlap of 0.26 eV without spin–orbit coupling. A narrow gap or an overlap can change much with the method, and these results with it.", "Within 0.3 eV of their bottom, the conduction bands have minima at a point near k = (0.19, 0.41, 1) (6 valleys, in one spin–orbit branch), at a point near k = (0.19, 0.41, 1) (6 valleys, in one spin–orbit branch, 0.17 eV higher) and at a point near k = (0.44, 0, 0.91) (6 valleys, in one spin–orbit branch, 0.26 eV higher). Here k is in the reciprocal axes of the conventional cell. Valleys with a barrier of under 15 meV between them count as one. Where the coupling parts the spins, a valley that is named for a point may lie beside it. Where two bands cross, the interpolation can make the crossing look like a valley.", "The sums count the calculated bands' states within 1.2 eV of the band edges, with BoltzTraP2's limit on the Fermi function's argument (fd._FD_XMAX) set to 60. For the second set, our script finds the mean squared velocity at each energy in bins of 0.005 meV, on up to eight randomly shifted k-meshes.", "BoltzTraP2 interpolated the bands from 4,042 k-points that symmetry leaves distinct, and misses further points near the edges by about 1 meV. The crystal's lattice planes lie up to 8.1 Å apart, so each k-point near a band edge was put on a line of 16 across the zone, at right angles to those planes. As a check, the sums were repeated with lines of half as many, and with a Fourier series that is smoother from one line to the next, and on a coarser mesh of the interpolated bands, each time with other random shifts. That changes the given tables of Seebeck coefficients and conductivities by 2% or less, with a coefficient's size taken as at least 86 μV/K and at most 500.", "If the real crystal has a gap, even HSE06 may leave it too narrow or closed, since the structure was relaxed without one, which can move the bonds that set it.", "The undoped values hang on the overlap, and the coefficient above all on the assumption that electrons and holes have the same relaxation time. At 300, 600 and 900 K the two sets disagree even in its sign, so the bands alone don't settle it.", "The highest power factor is sought among the dopings of 10¹⁷ to 10²¹ per cm³ that give the coefficient the carriers' own sign, and leave the Fermi level within 0.5 eV of the overlap. At 300, 600 and 900 K it is still rising at one of those limits. At 300 and 600 K its coefficient is under 100 μV/K in size, so the carriers' own conduction of heat would leave a poor thermoelectric.", "The remaining notes are on the crystal's structure and ground state.", "Another structure of this formula, one built by analogy with a form of TlSbTe₂, in space group R-3m, lies 47 meV per atom below the crystal."]}, "run_times": {"this_property": ["r²SCAN single point, 2 runs (4 atoms): 8 s (81 k-points) and 52 s (2,025 k-points) on 4 vCPUs (Intel Xeon).", "r²SCAN single point with band energies, 3 runs (4 atoms, 392 k-points): from 11 s (bands at 15 k-points) to 19 s (bands at 180 k-points) on 4 vCPUs (Intel Xeon), summing to 44 s.", "r²SCAN single point with band energies (4 atoms, 392 k-points, bands at 611 k-points): 15 s on 16 vCPUs (Intel Xeon).", "r²SCAN+SOC single point with band energies, 4 runs (4 atoms, 400 k-points): from 17 s (bands at 268 k-points) to 82 s (bands at 257 k-points) on 16 vCPUs, summing to 3.1 min.", "r²SCAN+SOC single point with band energies, 14 runs (4 atoms, 400 k-points): from 77 s (bands at 234 k-points) to 3.0 min (bands at 235 k-points) on 4 vCPUs (Intel Xeon), summing to 34 min.", "BoltzTraP2, band interpolation and Boltzmann transport, 3 runs (4 atoms, 10 bands): from 3.2 min (2,754 irreducible k-points) to 5.6 min (4,042 irreducible k-points) on 16 vCPUs (AMD EPYC), summing to 13 min.", "BoltzTraP2, band interpolation and Boltzmann transport (4 atoms, 10 bands, 4,042 irreducible k-points): 2.8 min on 4 vCPUs (AMD EPYC).", "BoltzTraP2, band interpolation and search for valleys (4 atoms, 10 bands, 761 irreducible k-points): 35 s on 4 vCPUs (AMD EPYC).", "Together these used 7.1 vCPU-hours."]}}